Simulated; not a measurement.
{"property": "adsorption energy", "adsorbate": "Si(OEt)4", "adsorbate_name": "tetraethoxysilane", "adsorbate_formula": "C8H20O4Si", "surface": "bare monoclinic HfO₂(-111)", "series": ["Adsorption of the compounds SiX4 on bare monoclinic HfO₂(-111), changing the ligands", "Adsorption of Si(OEt)4 on bare oxides, changing the oxide", "Adsorption of Si(OEt)4 on monoclinic HfO₂(-111), changing how the surface is ended"], "definition": "The energy of the slab with one adsorbate, less those of the relaxed clean slab and the free adsorbate, so that a negative one means binding. It has no zero-point, thermal or spin–orbit term.", "method": "Plane-wave PAW DFT, with a dipole correction and Gaussian smearing of 0.01 eV, extrapolated to none. r²SCAN+rVV10 relaxed the slabs at a cutoff of 570 eV with the Γ point. rev-vdW-DF2, RPBE-D3, HSE06-D3 and ωB97M-V are self-consistent single points on those structures, at 510 eV (570 for ωB97M-V). D3 is the dftd3 library's, with zero damping for RPBE and Becke–Johnson damping for HSE06. The free adsorbate is in a box, at Γ, relaxed from a conformer that the learned potential OrbMol chose. The DFT code's cutoffs are the middle of a smooth edge, and its single points have its search for lower electronic states. The slab's runs have no spin, and that with the adsorbate was tested for a magnetic state.", "slab": "The slab was cut from the bulk crystal, with 3 trilayers, of which the lowest is held. Its back is bare and relaxed. Its cell has 72 O and 36 Hf, and one adsorbate on one side, which is 0.76 per nm².", "search": "The learned potential PET-MAD with D3 and another learned potential proposed poses from 240 starts and 48 further moves. DFT took a few steps in 10 trials, and went on to relax 3. The search was for the whole molecule, and didn't look for its reactions, whose products may lie much lower. Starts were put in contact, so a barrier may lie between the gas and a structure here.", "known_errors": "Against 25 measured energies of small molecules on bare MgO, TiO₂ and ZnO, r²SCAN+rVV10 passed our check. It missed them by 0.12 eV on average (20% of their mean), always binding too strongly, and changes between like cases by 0.08 eV (23%). The other methods' errors in the energies were 9% in rev-vdW-DF2, 17% in RPBE-D3, 24% in HSE06-D3 and 19% in ωB97M-V. None of those adsorbates had Si, so this case counts as unchecked. In 76 adsorptions of molecules on silicon and, less often, its oxide and nitride, mostly weak ones, the mean differences from our values corrected to CCSD(T) were 8% (0.05 eV) for r²SCAN+rVV10, 10% for rev-vdW-DF2, 12% for ωB97M-V, 15% for RPBE-D3 and 17% for HSE06-D3. In 70 random cases, two searches that were at least as thorough as this one differed by over 0.05 eV in five (by up to 1.2 eV, or about 50%), and in a sixth only one of them found a minimum with the molecule whole. So a lower structure is missed in a few per cent or more. In 25 cases, 1.3 to 2 times the area moved the energy by 0.02 eV on average (1%), and 0.19 at most. In 27 cases on nine crystalline faces, a slab half as thick again moved it by 0.01 eV on average (1%) and 0.08 at most, but on rutile TiO₂(110) the thickness moved it by up to 0.3 eV (12%).", "adsorption_energy_eV": {"r²SCAN+rVV10": -3.37, "rev-vdW-DF2": -2.81, "RPBE-D3": -2.52, "HSE06-D3": -3.5, "ωB97M-V": -3.51}, "agreement": "The 5 functionals agree on the sign. They span 0.99 eV, or 29% of r²SCAN+rVV10's value.", "log10_of_the_desorption_rate_per_s": {"about": "Only an estimate, which takes the binding energy for the barrier. Its prefactor of 1e16 per second is assumed, and could be off by two or three powers of ten. Each 0.1 eV of error in the energy is about another, and r²SCAN+rVV10 mostly binds too strongly, so the true rate is probably higher, and may lie outside the range. A reaction may come first.", "150 °C": {"r²SCAN+rVV10": -24, "range_over_the_functionals": [-26, -14]}, "300 °C": {"r²SCAN+rVV10": -14, "range_over_the_functionals": [-15, -6]}}, "in_r²SCAN+rVV10": {"geometry": {"about": "A bond here is a distance within 0.4 Å of the sum of two covalent radii, or 0.3 Å with H.", "binding": "3 of its O are each bonded to 1 Hf of the surface; its Si is bonded to 1 O of the surface.", "bonds_to_the_surface": {"adsorbate O (which had bonds to 1 C and 1 Si) to surface Hf (which had bonds to 6 O)": {"ang": [2.23, 2.24, 2.27], "bond_index_ICOBI": [0.37, 0.39, 0.34]}, "adsorbate Si (which had bonds to 4 O) to surface O (which had bonds to 3 Hf)": {"ang": [1.74], "bond_index_ICOBI": [0.56]}}, "height_of_its_lowest_O_over_the_outermost_O_ang": 0.87, "its_most_changed_bonds_free_and_adsorbed_ang": {"Si–O": [[1.625, 1.746], [1.625, 1.74], [1.625, 1.706], [1.625, 1.676]], "C–O": [[1.427, 1.451], [1.427, 1.45], [1.427, 1.446], [1.427, 1.419]]}, "largest_move_in_the_slab_but_for_H_ang": {"O": 0.21}, "shortest_distance_to_its_periodic_images_ang": 4.53}, "parts_of_the_energy_eV": {"straining_the_slab": 0.61, "straining_the_adsorbate": 2.75, "between_its_periodic_images_without_the_slab": -0.01, "joining_the_two_in_those_shapes": -6.72}, "rVV10's_term_within_the_whole_eV": -0.95, "bader_charges_e": {"net_on_the_adsorbate's_atoms": 0.11, "at_its_closest_bonds_before_and_after": {"adsorbate O (which had bonds to 1 C and 1 Si)": [-1.42, -1.39], "surface Hf (which had bonds to 6 O)": [2.69, 2.72], "adsorbate Si (which had bonds to 4 O)": [3.32, 3.32], "surface O (which had bonds to 3 Hf)": [-1.39, -1.5]}}, "dipole_of_the_free_adsorbate_debye": 0.01, "shift_of_the_vacuum_level_on_adsorption_eV": -1.12, "other_relaxed_structures": [{"binding": "3 of its O are each bonded to 1 Hf of the surface; its Si is bonded to 1 O of the surface.", "closest_bonds": ["adsorbate O (which had bonds to 1 C and 1 Si) to surface Hf (which had bonds to 6 O), 2.20 Å", "adsorbate O (which had bonds to 1 C and 1 Si) to surface Hf (which had bonds to 6 O), 2.27 Å"], "energy_from_the_same_zero_eV": -3.26}], "structure": {"about": "In Å, from the slab's nearest atom, with z along the outward normal.", "cell_ang": [[11.87, 0.0, 0.0], [-4.945, 11.033, 0.0], [0.0, 0.0, 33.0]], "adsorbate": ["Si -0.32 -0.01 1.71", "C 1.44 3.35 2.92", "C 0.12 2.68 2.65", "O 0.26 1.63 1.66", "H 1.83 3.83 2.02", "H 2.19 2.64 3.26", "H 1.31 4.12 3.69", "H -0.61 3.39 2.25", "H -0.29 2.23 3.55", "C -3.39 1.51 2.73", "C -3.08 0.11 2.29", "O -1.98 0.09 1.34", "H -4.30 1.51 3.34", "H -2.58 1.92 3.34", "H -3.54 2.19 1.89", "H -2.80 -0.53 3.13", "H -3.92 -0.35 1.77", "C 1.60 -3.25 2.90", "C 0.23 -2.66 2.64", "O 0.31 -1.64 1.62", "H 1.98 -3.79 2.03", "H 2.31 -2.47 3.17", "H 1.54 -3.96 3.73", "H -0.46 -3.42 2.26", "H -0.21 -2.23 3.53", "C 0.07 0.36 5.67", "C 0.60 0.04 4.30", "O -0.48 -0.03 3.38", "H -0.65 -0.40 5.99", "H 0.88 0.40 6.40", "H -0.44 1.33 5.68", "H 1.33 0.79 3.97", "H 1.14 -0.92 4.32"], "nearest_atoms_of_the_slab": ["O 0.00 0.00 0.00", "Hf 1.13 1.98 -0.36", "Hf -2.04 0.41 -0.88", "Hf 0.50 -2.14 -0.59", "O -0.73 -3.71 0.00", "O -0.05 3.87 -0.02", "O -3.98 -0.14 -0.67", "O 1.72 -3.85 -0.47", "O 2.38 3.60 -0.48", "O -3.16 2.20 -0.68", "O -3.67 -2.62 0.47", "O 2.70 1.07 0.47", "O -2.99 4.65 0.47", "Hf -5.21 -1.80 -0.47", "O -6.33 0.08 0.04", "Hf -5.17 1.62 -0.73", "O 2.51 -1.51 -0.62", "Hf 1.14 5.37 -0.72", "O -1.51 -1.57 -1.39", "O -5.74 3.68 -0.06", "Hf 0.42 -5.54 -0.44", "O -0.78 1.95 -1.60", "Hf 3.62 -3.27 -0.99", "Hf -1.91 3.85 -0.98", "O 3.18 5.88 -0.62", "Hf -2.59 -3.49 -0.95"]}}, "orbital_levels_from_the_vacuum_eV": {"about": "A thin slab's edges differ from a thick crystal's, and may be those of either face. An empty level within 1.2 eV of the vacuum is left out.", "r²SCAN+rVV10": {"clean_slab_over_the_whole_zone": {"highest_filled": -6.84, "lowest_empty": -2.36}, "free_adsorbate": {"highest_filled": -6.66}, "clean_slab_on_the_mesh": {"highest_filled": -6.86, "lowest_empty": -2.3}, "with_the_adsorbate_on_the_mesh": {"highest_filled": -5.75, "lowest_empty": -1.22, "shares_of_those_on_the_adsorbate": [0.0, 0.01]}}, "HSE06": {"clean_slab_over_the_whole_zone": {"highest_filled": -7.52, "lowest_empty": -1.91}, "free_adsorbate": {"highest_filled": -7.52}, "with_the_adsorbate_on_the_mesh": {"highest_filled": -6.45, "shares_of_those_on_the_adsorbate": [0.0]}}}, "runs_below": "They are those on the slab with its adsorbate, and any that ran out of memory. The references' had like inputs, and are left out with their warnings. The first steps were stopped after six on purpose, which the DFT code can call a failure.", "run_times": ["run in the DFT code that needed more memory, 3 runs: 47 to 598 s each on 8 vCPUs (AMD EPYC, Intel Xeon).", "relaxations with a learned potential, and not DFT (141 atoms): 49 s on one shared H100.", "search for poses with the learned potential PET-MAD-S 1.6.0 and D3 (141 atoms): 2,460 s on 16 vCPUs (AMD EPYC).", "r²SCAN+rVV10 first steps from several poses in the DFT code, 3 runs (141 atoms): 384 to 1,366 s each on 8 vCPUs (AMD EPYC, Intel Xeon).", "r²SCAN+rVV10 relaxation, 3 runs (141 atoms): 144 to 458 s each on 8 vCPUs (AMD EPYC).", "r²SCAN+rVV10 single point, 2 runs (141 atoms): 262 to 327 s each on 16 vCPUs (AMD EPYC, Intel Xeon).", "rev-vdW-DF2 and RPBE single points (141 atoms): 83 s on 8 vCPUs (AMD EPYC).", "HSE06 single point (141 atoms): 18 s on one H200.", "ωB97M-V single point (141 atoms): 47 s on one H200."]}